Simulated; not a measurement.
{"formula": "Cs2MnP2O7", "space_group": "Pnma", "property": "effective masses", "method": {"name": "r²SCAN+U without spin–orbit coupling or phonons, as the bare bands' conductivity masses, averaged over each edge's carriers at 300 K", "program": "The DFT code and BoltzTraP2 26.3.1"}, "notes": ["A carrier's mass is the harmonic mean over directions.", "The distance to the next band is the least at one k-point, among the states within 0.1 eV of the edge.", "The moments are held in their order, which a real crystal may have lost at 300 K. Another order, even of nearly the same energy, can halve or double a heavy mass.", "Values are capped at 50 mₑ. A heavier mass is only rough, and the interpolation's noise can make it far too light.", "These masses can depend strongly on the U, and with the same U two codes differed by a quarter in one of our tests. Real carriers in such a crystal may hop as small polarons, which are left out.", "The remaining notes are on the crystal's structure and ground state.", "In our tests on oxides of divalent Mn or Ni, the gap in r²SCAN with a U was mostly too narrow, by up to 1.8 eV.", "r²SCAN+U can choose the wrong magnetic order, or give one to a crystal that really has none."], "caution": "Some of these results are doubtful; see the notes after them.", "structure": {"cell": {"a": 16.363, "b": 5.412, "c": 9.879}, "sites": [["Cs", "4c", 0.0801, 0.25, 0.1531], ["Cs", "4c", 0.3867, 0.25, 0.0275], ["Mn", "4c", 0.3134, 0.25, 0.3896], ["P", "4c", 0.0847, 0.25, 0.7727], ["P", "4c", 0.2593, 0.25, 0.7267], ["O", "4c", 0.0141, 0.25, 0.6754], ["O", "4c", 0.1656, 0.25, 0.6719], ["O", "4c", 0.3102, 0.25, 0.5983], ["O", "8d", 0.0922, 0.0157, 0.8571], ["O", "8d", 0.229, 0.5164, 0.3102]], "relaxed_in": "r²SCAN+U (U = 1.7 eV on Mn)", "starting_structure": "a calculated one from the Materials Cloud three-dimensional crystals database, as copied in the data set Massive Atomic Diversity"}, "values": {"electron_mass_mₑ": 0.5, "electron_masses_by_direction_mₑ": {"along c": 0.48, "along b": 0.5, "along a": 0.51}, "electron_density_of_states_mass_mₑ": 0.49, "effective_density_of_conduction_states_at_300_K_per_cm3": 8.6e+18, "distance_to_the_next_conduction_band_of_its_spin_eV": 0.43, "hole_mass_mₑ": "over 50", "hole_masses_by_direction_mₑ": {"along a": "over 50", "along b": "over 50", "along c": "over 50"}, "hole_density_of_states_mass_mₑ": 24, "effective_density_of_valence_states_at_300_K_per_cm3": 3e+21, "distance_to_the_next_valence_band_of_its_spin_eV": 0.0}, "ground_state": {"method": "r²SCAN+U", "program": "dft", "energy_above_hull_meV_per_atom": 0, "magnetic_order": "antiferromagnetic"}, "notes_on_the_results": {"notes": ["Holes: 110 mₑ along a, 900 along b and 1100 along c, with a harmonic mean of 270. Their density-of-states mass, with all bands and valleys, is 24.1 mₑ. At the edge's own wavevector, the next band of its spin lies 0.01 eV lower. Among the states within 0.1 eV of the edge, that vertical distance falls to zero.", "The magnetic cell is twice as large as the crystal's primitive cell. That folds the bands, so the next band can be the same one, brought from another wavevector.", "The interpolation failed our checks on a uniform k-mesh of 36 points, so these masses are from one of 90, with any finer points near the band edges."], "on_the_method": {"known_error": "We have no test on magnets or on bands as narrow as its holes', whose masses depend strongly on the functional and the U, and whose real carriers often hop as small polarons."}}, "run_times": {"this_property": ["r²SCAN+U single point with band energies, 22 runs (96 atoms, 24 k-points, spin-polarised): from 1.8 min (bands at 1 k-point) to 19 min (bands at 160 k-points) on 16 vCPUs, summing to 3.9 h.", "BoltzTraP2, band interpolation and Boltzmann transport, 2 runs (96 atoms, 12 bands): 8 s (344 irreducible k-points) and 19 s (954 irreducible k-points) on 4 vCPUs (AMD EPYC).", "Together these used 62 vCPU-hours."]}}